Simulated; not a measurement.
{"formula": "Mg2P2O7", "space_group": "C2/m", "property": "relaxed structure and formation energy", "method": {"name": "r²SCAN", "program": "dft", "known_error": "On oxides and halides in our tests, it missed measured formation enthalpies by 0.07 eV per atom and volumes by 1% on average. Its competing phases and elements may have used any of our builds. Put on one zero, their energies agreed within 0.13 meV per atom in nine of ten, but about one magnetic run in fifty ended in another state."}, "notes": ["The hull is built from a list of measured and predicted phases of these elements, in the same method. Most of those were relaxed by a learned potential and then loosely by DFT, which in a few left the potential's cell as it was.", "A label such as O1 counts that element's sites, in the structure's order.", "The formation energy is relative to hcp Mg, black P (measured enthalpies usually start from red P or else from white P, which lies higher) and O₂ molecules.", "The gap in r²SCAN is typically 20 to 30% too narrow, by our tests."], "caution": "Some of these results are doubtful; see the notes after them.", "structure": {"cell": {"a": 6.462, "b": 8.288, "c": 4.507, "beta": 103.66}, "sites": [["Mg", "4g", 0, 0.3121, 0], ["P", "4i", 0.2198, 0, 0.4065], ["O", "2c", 0, 0, 0.5], ["O", "4i", 0.3811, 0, 0.7131], ["O", "8j", 0.2264, 0.1524, 0.2203]], "relaxed_in": "r²SCAN", "before_relaxation": {"source": "a calculated one from the Materials Project", "space_group": "C2/m", "cell": {"a": 6.44, "b": 8.277, "c": 4.498, "beta": 103.53}, "sites": [["Mg", "4g", 0, 0.3121, 0], ["P", "4i", 0.2199, 0, 0.4067], ["O", "2c", 0, 0, 0.5], ["O", "4i", 0.3809, 0, 0.7128], ["O", "8j", 0.2266, 0.1522, 0.2203]]}}, "values": {"formation_energy_eV_per_atom": -2.768, "energy_above_hull_meV_per_atom": 0, "cohesive_energy_eV_per_atom": 5.5, "band_gap_eV": 6.34, "gap_is_direct": false, "least_direct_gap_eV": 6.58, "density_g_per_cm3": 3.15, "volume_Å3_per_atom": 10.66, "magnetic_order": "none", "dimensions_of_bonding": 3, "is_polar": false, "nearest_neighbours_Å": {"P–O": 1.52, "Mg–O": 2.05}, "neighbours": {"Mg": "6 O (4 at 2.05 and 2 at 2.24 Å)", "P": "4 O (3 at 1.52 and 1 at 1.57 Å)", "O1": "2 P at 1.57 Å (180° apart)", "O2": "1 P at 1.52 Å and 2 Mg at 2.05 Å", "O3": "1 P at 1.52 Å and 2 Mg at 2.05 and 2.24 Å"}, "shortest_distances_of_other_pairs_Å": {"Mg–Mg": 3.11}, "lowest_mixture_of_other_formulas": [{"formula": "Mg3(PO4)2", "space_group": "P2_1/c", "share_of_atoms": 0.591, "formation_energy_eV_per_atom": -2.855, "structure_is_from": "the Materials Project"}, {"formula": "MgP2O6", "space_group": "C2/c", "share_of_atoms": 0.409, "formation_energy_eV_per_atom": -2.593, "structure_is_from": "the Materials Project"}], "energy_above_that_mixture_meV_per_atom": -20}, "measured": ["Measured on Mg2P2O7 (monoclinic, P21/c): density 3.058 g/cm³.", "Measured: volume 10.69 Å³/atom (diffraction)."], "notes_on_the_results": {"notes": ["A learned potential took the relaxation's first steps, and DFT finished it. Its relaxation looked for no distortion of lower symmetry, except any that an order of spins or orbitals brings. A separate calculation of its harmonic phonons, in the same method, gave an imaginary mode. That may mean that the crystal would distort at 0 K. These values are for the structure as given.", "Through its 6 O, Mg shares edges with 3 Mg, and corners with 6 P. Through its 4 O, P shares corners with 6 Mg and 1 P (P–O–P 180°).", "Another structure of this formula, one from the Materials Project in space group P2_1/c, lies 4 meV per atom below the crystal, which counts as a tie, and its volume is about 2% larger.", "The relaxed crystal is itself among the listed phases, one from the Materials Project, and the Materials Project or the COD lists a sample in its space group.", "No moments survive from a start with parallel spins.", "The band gap is indirect, from the zone-boundary point k = (0, 0, 0.5) to Γ. The least direct gap lies at Γ. Here k is in the reciprocal axes of the conventional cell."]}, "run_times": {"relaxation_and_ground_state": ["r²SCAN single point, 2 runs (11 atoms): 6 s (324 k-points) and 8 s (80 k-points, spin-polarised) on 4 vCPUs (AMD EPYC).", "r²SCAN relaxation (11 atoms, 80 k-points, 5 steps): 11 s on 4 vCPUs (AMD EPYC).", "r²SCAN single point with band energies (11 atoms, 80 k-points, bands at 173 k-points): 7 s on 16 vCPUs (AMD EPYC).", "r²SCAN single point with band energies, 2 runs (11 atoms, 80 k-points): 5 s (bands at 10 k-points) and 6 s (bands at 20 k-points) on 4 vCPUs (AMD EPYC).", "Together these used 4.3 vCPU-minutes."]}}